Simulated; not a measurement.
{"formula": "Be2SiO4", "space_group": "R-3", "property": "the thermal expansion, the Grüneisen parameter, and the volume and bulk modulus when warm", "method": {"name": "quasi-harmonic phonons, starting from the crystal as relaxed in r²SCAN", "program": "The DFT code; the learned potential PET-OMAD; the learned potential PET-MAD; the learned potential PET-OMat", "settings": {"functional": "r2SCAN", "axes": false}, "run_in": "r²SCAN", "by_quantity": ["bulk modulus: r²SCAN, Reuss's bound at 300 K", "Grüneisen parameter: r²SCAN, quasi-harmonic to first order, at 300 K", "heat capacity: r²SCAN, quasi-harmonic to first order, at constant pressure, with the electrons' part, if any, at 300 K", "linear thermal expansion: r²SCAN, quasi-harmonic to first order, at 300 K; a mean over directions", "mean linear thermal expansion: r²SCAN, quasi-harmonic to first order; a mean over directions"], "in_general": "Phonons at a few wavevectors are calculated with the crystal pulled and pushed, after relaxing it in the chosen functional. Grüneisen's relation gives the expansion, at the volume of 0 K. Further anharmonicity and magnetic disorder are left out. For 50 simple crystals at 300 K, PBEsol and r²SCAN were typically 5–10% off measurement, and one time in ten a quarter off (Adachi, 2009; Corruccini and Gniewek, 1961; others). The DFT code gives the forces and stresses. Our own scripts take the compliance and the phonons by finite differences, and sum over the modes. Learned potentials, on structures that they relaxed, usually guide the choice of wavevectors and swelling.", "caveats": ["Learned potentials only chose its wavevectors and screened its stability.", "This first-order formula was chosen here over the full quasi-harmonic one because it matched measured expansions better, and this crystal may have been among those compared."]}, "caution": "Some of these results are doubtful; see the notes after them.", "values": {"mean_linear_thermal_expansion_at_300_K_by_r²SCAN_in_10⁻⁶/K": 3.1, "mean_linear_thermal_expansion_from_300_to_1000_K_by_r²SCAN_in_10⁻⁶/K": 5.6, "mean_Grüneisen_parameter_at_300_K_by_r²SCAN": 0.67, "thermal_pressure_coefficient_at_300_K_by_r²SCAN_in_MPa/K": 1.71, "Reuss_bulk_modulus_at_300_K_by_r²SCAN_in_GPa": "183.2 (and 190.5 at 0 K without vibrations)", "heat_capacity_at_constant_pressure_at_300_K_by_r²SCAN_in_J/(K·mol_of_atoms)": 13.7, "volume_at_300_K_with_vibrations_by_r²SCAN_in_Å³_per_atom": "8.91 (and 8.80 without them)", "mean_linear_thermal_expansion_at_300_K_in_the_full_quasi-harmonic_approximation_by_r²SCAN_in_10⁻⁶/K": 3.1, "share_of_the_positive_part_of_the_expansion_at_300_K_that_modes_with_a_negative_Grüneisen_parameter_cancel_by_r²SCAN_in_%": 4}, "structure": {"cell": {"a": 12.465, "c": 8.241}, "sites": [["Be", "18f", 0.0156, 0.21, 0.4156], ["Be", "18f", 0.0174, 0.2117, 0.0844], ["Si", "18f", 0.0159, 0.2115, 0.7499], ["O", "18f", 0, 0.6671, 0.5834], ["O", "18f", 0.0868, 0.2089, 0.5847], ["O", "18f", 0.0881, 0.2095, 0.2498], ["O", "18f", 0.0877, 0.2098, 0.9152]], "relaxed_in": "r²SCAN", "starting_structure": "a measured one from the Crystallography Open Database"}, "notes_on_the_results": {"notes": ["Thermal expansion, quasi-harmonic to first order, in the DFT code with r²SCAN. The phonons are frozen waves at one special wavevector, in a supercell of 84 atoms, with the crystal pulled and pushed by up to 0.8%. The wavevectors were chosen by the learned potentials PET-OMAD and PET-MAD, which give 2.9 and 3.4 × 10⁻⁶/K for the mean coefficient, on structures that the potentials relaxed and DFT didn't. In our tests on smaller cells such a set typically missed a denser one's mean coefficient by 1%, and one time in ten by 4%.", "At 300 K the mean linear coefficient is 3.1 × 10⁻⁶/K. The mean coefficient is 0.1 at 100 K, 1.4 at 200 K, 4.4 at 400 K, 5.2 at 500 K, 6.1 at 700 K, 6.7 at 1000 K and 6.9 at 1300 K, and averages 5.6 from 300 to 1000 K. The modes and the stiffness are kept as at 0 K, so a real crystal's coefficient usually rises further when hot.", "At 300 K the coefficient is the mean Grüneisen parameter, 0.67, times the heat capacity, 2.55 J/(K cm³), over three times the bulk modulus, 183.8 GPa by Reuss's bound, all at the volume that zero-point motion gives at 0 K. The first two multiply to the thermal pressure coefficient, by which the pressure rises at fixed volume: 1.71 MPa/K. The full quasi-harmonic approximation, which lets the crystal soften as it swells and here, as a simplification, takes each frequency as a straight line in the strain, gives 3.1 × 10⁻⁶/K, and in insulators tends to overshoot.", "The lowest third of the modes, at 302 cm⁻¹ on average and with 70% of their kinetic energy on O, have a Grüneisen parameter of 0.19, and add 0.5 × 10⁻⁶/K to the mean coefficient. For the middle third (593 cm⁻¹, 52% on O) those are 1.13 and 1.7, and for the highest (881 cm⁻¹, 50% on O) 1.22 and 0.9. In our test, a finer set of wavevectors typically moved such a parameter by under 0.1, but by up to 0.4, and a frequency by up to 6%. Modes with a negative Grüneisen parameter cancel 4% of what the rest adds.", "Zero-point motion changes the static crystal's volume by +1.12%, and warming to 300 K by a further +0.09%, which makes 8.91 Å³ per atom. That takes the bulk modulus from the static crystal's 190.5 GPa to 183.2. The heat capacity at 300 K is 13.7 J/(K·mol of atoms) at constant volume, and 13.7 at constant pressure.", "The calculated modes' frequencies follow, in cm⁻¹ at the volume of 0 K, with each one's Grüneisen parameter under an even pressure in brackets. At q = (1/2, 0, 1/2): 142 (0.09), 143 (0.11), 153 (0.07), 154 (0.04), 194 (−0.23), 199 (−0.25), 214 (−0.09), 223 (−0.13), 230 (−0.46), 230 (−0.48), 249 (0.58), 249 (0.55), 261 (0.17), 263 (−0.18), 267 (0.64), 272 (0.19), 276 (0.44), 277 (0.36), 287 (−0.06), 293 (0.26), 298 (0.50), 299 (0.18), 320 (0.25), 321 (0.17), 330 (0.10), 333 (0.17), 338 (0.40), 343 (0.55), 344 (0.28), 353 (0.15), 370 (0.32), 380 (0.31), 387 (0.25), 389 (0.41), 390 (0.27), 394 (0.48), 407 (0.35), 417 (0.40), 418 (0.37), 420 (0.34), 427 (0.36), 429 (0.37), 440 (0.51), 451 (0.43), 455 (0.43), 461 (0.45), 464 (0.55), 467 (0.52), 468 (0.51), 472 (0.45), 482 (0.55), 489 (0.33), 497 (0.44), 507 (0.44), 510 (0.60), 511 (0.53), 536 (0.45), 545 (0.52), 558 (0.73), 561 (0.75), 590 (0.99), 592 (0.99), 604 (0.98), 609 (0.89), 635 (1.25), 643 (1.36), 662 (2.36), 663 (2.31), 667 (2.25), 667 (2.35), 670 (2.30), 672 (1.80), 673 (2.26), 676 (2.45), 683 (2.12), 683 (2.23), 684 (2.19), 688 (1.60), 692 (2.14), 695 (1.96), 713 (1.68), 719 (1.68), 725 (1.66), 729 (1.67), 729 (1.62), 741 (1.67), 744 (1.68), 746 (1.65), 751 (1.47), 752 (1.46), 754 (1.76), 761 (1.42), 774 (1.44), 776 (1.58), 784 (1.48), 789 (1.36), 796 (1.38), 802 (1.36), 807 (1.40), 811 (1.38), 819 (1.12), 829 (0.91), 899 (1.03), 903 (1.04), 908 (0.93), 909 (0.94), 913 (1.00), 914 (0.97), 918 (0.92), 922 (0.96), 924 (0.95), 929 (0.93), 931 (0.87), 940 (0.90), 941 (0.89), 952 (0.88), 963 (0.87), 967 (0.88), 978 (0.93), 982 (0.90), 1007 (0.93), 1008 (0.90), 1039 (0.81), 1039 (0.86), 1078 (0.87), 1082 (0.85). Here q is in the reciprocal axes of the conventional cell.", "In DFT the crystal is stable at the wavevectors that were calculated, near the volume that zero-point motion gives it, and hasn't been tested elsewhere. It is stable throughout the zone in the learned potentials PET-OMAD, PET-MAD and PET-OMat, on structures that the potentials relaxed and DFT didn't. Left out are defects, melting and other changes of phase, and any anharmonicity beyond the modes' shift with strain."], "on_the_method": {"caveats": ["The wavevectors were chosen by the learned potentials PET-OMAD and PET-MAD, which give 2.9 and 3.4 × 10⁻⁶/K for the mean coefficient, on structures that the potentials relaxed and DFT didn't. In our tests on smaller cells such a set typically missed a denser one's mean coefficient by 1%, and one time in ten by 4%.", "For the middle third (593 cm⁻¹, 52% on O) those are 1.13 and 1.7, and for the highest (881 cm⁻¹, 50% on O) 1.22 and 0.9. In our test, a finer set of wavevectors typically moved such a parameter by under 0.1, but by up to 0.4, and a frequency by up to 6%."]}}, "run_times": {"this_calculation": ["The learned potential PET-OMAD, relaxation, and quasi-harmonic phonons in supercells (42-atom unit cell): 2.8 min on 16 vCPUs (AMD EPYC).", "The learned potential PET-MAD, relaxation, and quasi-harmonic phonons in supercells (42-atom unit cell): 4.5 min on 16 vCPUs (AMD EPYC).", "The learned potential PET-OMat, relaxation, and quasi-harmonic phonons in supercells (42-atom unit cell): 2.7 min on 16 vCPUs (AMD EPYC).", "r²SCAN single point, 176 runs: from 4 s (42 atoms, 4×4×4 k-mesh) to 89 s (84 atoms, 18 k-points) on 16 vCPUs, summing to 55 min.", "Together these used 17 vCPU-hours."]}}